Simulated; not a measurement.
{"formula": "Cs3Th2PuSe6", "space_group": "C2/m", "property": "Bader charges", "method": {"name": "r²SCAN+rVV10, with Bader's analysis of the density", "program": "our DFT code", "known_error": "In our tests on over 100 crystals, our DFT code's and VASP's mean charges of an element differed by 0.01 e in the median, and by about 0.3 e at most, in perchlorates, where our DFT code's match a calculation with all the electrons."}, "notes": ["A Bader charge is not an oxidation state: in a salt it's usually smaller, and in an alloy it also counts how the atoms share the space.", "Our own script averages the atoms' charges, and gives any maximum of the density on a bond between two like atoms of a non-metal or metalloid to those atoms.", "Electrons between the atoms, as in an electride, count as an atom's unless the density has a maximum there.", "The values leave out spin–orbit coupling.", "The remaining notes are on the crystal's structure and ground state.", "A partly filled 5f shell has several states in r²SCAN, and a calculation can end in one that is up to 0.1 eV per atom above the lowest, with another gap and another ranking of the magnetic orders. In our tests, r²SCAN's volumes for metals with moments on plutonium ran from 6% too small to 10% too large.", "The ground state's moments on plutonium are the spins alone, without the orbital moments that spin–orbit coupling brings. The real moments on plutonium, and their order, may be quite different, and in many such metals they vanish.", "DFT can miss strong correlation in the 5f bands of plutonium, so the real states at the Fermi level may be quite different.", "r²SCAN+rVV10 can give a metal moments that are too large, or that the real one lacks, and can choose the wrong order."], "values": {"mean_charges_e": {"Cs": 0.74, "Th": 2.12, "Pu": 1.5, "Se": -1.32}, "mean_basin_volumes_Å3": {"Cs": 37.7, "Th": 23.4, "Pu": 23.6, "Se": 36.9}}, "structure": {"cell": {"a": 7.47, "b": 12.933, "c": 8.738, "beta": 106.54}, "sites": [["Cs", "2a", 0, 0, 0], ["Cs", "4g", 0, 0.3349, 0], ["Th", "4h", 0, 0.1669, 0.5], ["Pu", "2d", 0, 0.5, 0.5], ["Se", "4i", 0.2255, 0, 0.6932], ["Se", "8j", 0.2342, 0.3307, 0.694]], "relaxed_in": "r²SCAN+rVV10", "starting_structure": "a calculated one from the Alexandria database"}, "ground_state": {"method": "r²SCAN+rVV10", "program": "our DFT code", "energy_above_hull_meV_per_atom": 12, "magnetic_order": "ferromagnetic"}, "notes_on_the_results": {"notes": ["The remaining notes are on the crystal's structure and ground state.", "Spin–orbit coupling takes the ground state's density of states at the Fermi level from 0.39 to 0.53 per eV per atom."]}, "run_times": {"this_property": ["Our DFT code, r²SCAN+rVV10 single point with Bader charges (12 atoms, 240 k-points, spin-polarised): 5.0 min on 16 vCPUs (Intel Xeon)."]}}